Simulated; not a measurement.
{"formula": "Y3Mg3IrPdCu", "space_group": "P-6", "property": "plasma frequency and Fermi velocity", "method": {"name": "r²SCAN", "program": "The DFT code and BoltzTraP2 26.3.1", "known_error": "In our tests on 28 metals, its plasma frequencies missed the measured ones by 13% in the median and were mostly too high, most of all in the magnets Fe and FeSn, at 1.7 and 2.6 times the measured."}, "notes": ["BoltzTraP2 interpolated the bands from 2400 irreducible k-points. The sums over the Fermi surface are at 300 K, without spin–orbit coupling. The plasma frequency is Drude's, unscreened. All electrons are taken to have one mean free path λ, which isn't calculated. Correlations that make electrons heavier are left out."], "structure": {"cell": {"a": 7.451, "c": 3.95}, "sites": [["Y", "3j", 0.0747, 0.3193, 0], ["Mg", "3k", 0.4224, 0.3335, 0.5], ["Ir", "1b", 0, 0, 0.5], ["Pd", "1d", "1/3", "2/3", 0.5], ["Cu", "1e", "2/3", "1/3", 0]], "relaxed_in": "r²SCAN", "starting_structure": "a calculated one from the Open Quantum Materials Database"}, "values": {"plasma_frequency_eV": 3.14, "rms_fermi_velocity_1e5_m_per_s": 3.21, "resistivity_times_mean_free_path_1e-16_ohm_m2": 19.5, "lowest_plasma_frequency_eV": 2.53, "highest_plasma_frequency_eV": 4.11, "resistivity_times_mean_free_path_along_best_axis_1e-16_ohm_m2": 11.3, "resistivity_times_mean_free_path_along_worst_axis_1e-16_ohm_m2": 30.8}, "ground_state": {"method": "r²SCAN", "program": "dft", "energy_above_hull_meV_per_atom": 0, "magnetic_order": "none"}, "notes_on_the_results": {"notes": ["The plasma frequency is 2.53 eV in the ab plane and 4.11 along c, with a root mean square of 3.14. On their own k-mesh, these sums have 0.77 states per eV and atom at the Fermi level.", "The resistivity times λ is 30.8 × 10⁻¹⁶ Ω m² in the ab plane and 11.3 along c, with a harmonic mean of 19.5."]}, "run_times": {"this_property": ["r²SCAN single point with band energies (9 atoms, 270 k-points, bands at 63 k-points): 34 s on 4 vCPUs (AMD EPYC).", "r²SCAN single point with band energies, 9 runs (9 atoms, 270 k-points): from 12 s (bands at 126 k-points) to 53 s (bands at 1,200 k-points) on 16 vCPUs (AMD EPYC), summing to 4.5 min.", "BoltzTraP2, band interpolation and Boltzmann transport, 5 runs (9 atoms, 6 bands): from 4 s (63 irreducible k-points) to 37 s (2,400 irreducible k-points) on 4 vCPUs (AMD EPYC), summing to 62 s.", "Together these used 79 vCPU-minutes."]}}